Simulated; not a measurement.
{"formula": "ZrFe4B", "space_group": "P6/mmm", "property": "orbital make-up of the electronic states", "method": {"name": "r²SCAN, with Löwdin's projections of the states", "program": "our DFT code", "known_error": "In our tests on 61 crystals, our DFT code and VASP agreed within 0.05 eV on a centre and 1 point on a share nine times in ten, but another choice of orbitals often changes a share by 10 to 60% of itself, and typically moves a centre by 0.1 eV, or by 0.3 for an early metal's d and 0.7 for a metal's p."}, "notes": ["Our DFT code projects the states on free atoms' orbitals, made orthogonal by Löwdin's method, and our own script averages over energy, so counts and shares are approximate.", "A shell's centre is the mean energy of the middle 80% of its filled states, over all its element's atoms, and its marks are the means around their 10% and 90% points. Its count includes its share of the bonds, so a formally empty shell has one too.", "Energies are from the Fermi level, and states are counted down to −12 eV, or −17 for Zr 4d and B 2p. A shell may have gaps between its marks, so its centre is a mean and needn't be a level. Weight in a distant band can pull a mark far out, and the centre too.", "Densities of states are of both spins, and are converged to about 5%, except beside narrow peaks and in dips. Those at the Fermi level are averaged over about 0.1 eV, so beside a steep edge they take in its tail.", "The rest of the states lies in shells that aren't named, such as most elements' outer s, or in no orbital, as between the atoms. Most metals' empty p shells aren't projected on, so their neighbours' counts and shares take in part of that weight.", "The remaining notes are on the crystal's structure and ground state.", "r²SCAN puts the magnetic metals Cr, Fe and Co too low in energy beside many of their compounds, so one that has been made can seem unstable, most of all where that element is among its competing phases.", "r²SCAN can give a metal moments that are too large, or that the real one lacks, and can choose the wrong order."], "caution": "The crystal's structure or ground state is in some doubt; see the notes after the results.", "values": {"filled_shells": {"Zr 4d": {"electrons_per_atom": 3.0, "centre_eV": -2.61, "lower_mark_eV": -5.4, "upper_mark_eV": -0.7}, "Fe 3d": {"electrons_per_atom": 6.8, "centre_eV": -2.72, "lower_mark_eV": -4.7, "upper_mark_eV": -1.0}, "B 2p": {"electrons_per_atom": 2.8, "centre_eV": -4.24, "lower_mark_eV": -6.6, "upper_mark_eV": -1.4}}, "states_at_the_fermi_level_per_eV_per_atom": 0.53, "mean_states_per_eV_per_atom_in_ranges_from_the_fermi_level": {"−1.5 to 0 eV": 0.81, "−0.3 to 0 eV": 0.55, "0 to 0.3 eV": 0.48, "0 to 1.5 eV": 0.86}, "shares_at_the_fermi_level_percent": {"Fe 3d": 64, "Zr 4d": 18, "B 2p": 6, "the rest": 11}, "states_at_the_fermi_level_per_eV_per_atom_of_its_element": {"Zr 4d": 0.57, "Fe 3d": 0.51, "B 2p": 0.21}}, "structure": {"cell": {"a": 4.924, "c": 7.02}, "sites": [["Zr", "1a", 0, 0, 0], ["Zr", "1b", 0, 0, 0.5], ["Fe", "2c", "1/3", "2/3", 0], ["Fe", "6i", 0.5, 0, 0.2843], ["B", "2d", "1/3", "2/3", 0.5]], "relaxed_in": "r²SCAN", "starting_structure": "a calculated one from the Alexandria database"}, "ground_state": {"method": "r²SCAN", "program": "our DFT code", "energy_above_hull_meV_per_atom": 140, "magnetic_order": "ferrimagnetic", "kind_of_order_is_decided_in_this_method": false}, "notes_on_the_results": {"notes": ["Within 1.5 eV of the Fermi level the density of states, per eV and atom and averaged over about 0.1 eV, is highest (1.41) at −1.35 eV. Within 1.5 eV of the Fermi level it is lowest (0.38) at −0.40 eV.", "The remaining notes are on the crystal's structure and ground state.", "The magnetic order is undecided, since the lowest states are too close to rank with confidence."]}, "run_times": {"this_property": ["Our DFT code, r²SCAN single point with density of states (12 atoms, 320 k-points, 2,560-point k-mesh for the density of states, spin-polarised): 29 s on 16 vCPUs (AMD EPYC)."]}}